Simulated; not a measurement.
{"series": "Responses to fields and strains: Fluorite oxides, in a cell of 32 formula units, as a (011) film at -1% strain", "what_changes": "the host", "about": "These values are gathered from the members' own records, and the series may have further members that aren't given here. A pair of members is compared in the methods that have both. The methods disagree on it if two put it in opposite orders, each by more than any stated margin, and it's otherwise too close to tell if one is within that margin. Signs are counted likewise. A percentage is null where the mean size is within the margin. Agreement between methods doesn't show that they're right.", "quantities": [{"quantity": "the polar phase's static permittivity normal to the film", "methods_and_checks": ["DFT, for one domain at 0 K, from structures that the learned potential PET-MAD proposed. Each functional has its own relaxations. Against measurements, the static permittivity of stress-free cells in r²SCAN+rVV10 had errors of −31 to +145% (8 values) in HfO2 and its alloys and −11 to +27% (6 values) in ZrO2 and its alloys."], "members": [{"member": "Hf0.5Zr0.5O2", "r²SCAN+rVV10": 23.9, "r²SCAN": 24.7, "PBEsol": 25.3, "LDA": 23.7}, {"member": "HfO2", "r²SCAN+rVV10": 21.8, "r²SCAN": 22.5, "PBEsol": 23.1, "LDA": 21.9}, {"member": "ZrO2", "r²SCAN+rVV10": 26.2, "r²SCAN": 27.1, "PBEsol": 27.6, "LDA": 25.6}], "agreement": {"margin": 0.3, "all methods": {"on_each_member's_sign": {"agree": 3, "disagree": 0}, "on_each_pair's_order": {"agree": 3, "disagree": 0}}, "r²SCAN against r²SCAN+rVV10": {"on_each_member's_sign": {"agree": 3, "disagree": 0}, "on_each_pair's_order": {"agree": 3, "disagree": 0}, "mean_difference": 0.8, "mean_absolute_difference_as_percent_of_the_mean_size": 3.3, "mean_absolute_difference_in_changes_between_members_as_percent_of_their_mean_size": 4.5}, "PBEsol against r²SCAN+rVV10": {"on_each_member's_sign": {"agree": 3, "disagree": 0}, "on_each_pair's_order": {"agree": 3, "disagree": 0}, "mean_difference": 1.37, "mean_absolute_difference_as_percent_of_the_mean_size": 5.7, "mean_absolute_difference_in_changes_between_members_as_percent_of_their_mean_size": 2.3}, "LDA against r²SCAN+rVV10": {"on_each_member's_sign": {"agree": 3, "disagree": 0}, "on_each_pair's_order": {"agree": 3, "disagree": 0}, "mean_difference": -0.233, "mean_absolute_difference_as_percent_of_the_mean_size": 1.3, "mean_absolute_difference_in_changes_between_members_as_percent_of_their_mean_size": 15.9}}}, {"quantity": "the polar phase's e33, in C/m²", "methods_and_checks": ["DFT, for one domain at 0 K, from structures that the learned potential PET-MAD proposed. Each functional has its own relaxations. Signs are for an axis along the polarisation, as counted from the fluorite structure. This quantity wasn't checked against measurements in HfO2 or ZrO2."], "members": [{"member": "Hf0.5Zr0.5O2", "r²SCAN+rVV10": -1.51, "r²SCAN": -1.33, "PBEsol": -1.44, "LDA": -1.66}, {"member": "HfO2", "r²SCAN+rVV10": -1.39, "r²SCAN": -1.23, "PBEsol": -1.32, "LDA": -1.5}, {"member": "ZrO2", "r²SCAN+rVV10": -1.7, "r²SCAN": -1.47, "PBEsol": -1.59, "LDA": -1.87}], "agreement": {"margin": 0.015, "all methods": {"on_each_member's_sign": {"agree": 3, "disagree": 0}, "on_each_pair's_order": {"agree": 3, "disagree": 0}}, "r²SCAN against r²SCAN+rVV10": {"on_each_member's_sign": {"agree": 3, "disagree": 0}, "on_each_pair's_order": {"agree": 3, "disagree": 0}, "mean_difference": 0.19, "mean_absolute_difference_as_percent_of_the_mean_size": 12.4, "mean_absolute_difference_in_changes_between_members_as_percent_of_their_mean_size": 22.6}, "PBEsol against r²SCAN+rVV10": {"on_each_member's_sign": {"agree": 3, "disagree": 0}, "on_each_pair's_order": {"agree": 3, "disagree": 0}, "mean_difference": 0.0833, "mean_absolute_difference_as_percent_of_the_mean_size": 5.4, "mean_absolute_difference_in_changes_between_members_as_percent_of_their_mean_size": 12.9}, "LDA against r²SCAN+rVV10": {"on_each_member's_sign": {"agree": 3, "disagree": 0}, "on_each_pair's_order": {"agree": 3, "disagree": 0}, "mean_difference": -0.143, "mean_absolute_difference_as_percent_of_the_mean_size": 9.3, "mean_absolute_difference_in_changes_between_members_as_percent_of_their_mean_size": 19.4}}}, {"quantity": "the polar phase's d33 with its plane clamped, in pm/V", "methods_and_checks": ["DFT, for one domain at 0 K, from structures that the learned potential PET-MAD proposed. Each functional has its own relaxations. Signs are for an axis along the polarisation, as counted from the fluorite structure. This quantity wasn't checked against measurements in HfO2 or ZrO2."], "members": [{"member": "Hf0.5Zr0.5O2", "r²SCAN+rVV10": -1.44, "r²SCAN": -1.23, "PBEsol": -1.21, "LDA": -1.38}, {"member": "HfO2", "r²SCAN+rVV10": -1.02, "r²SCAN": -0.85, "PBEsol": -0.86, "LDA": -0.94}, {"member": "ZrO2", "r²SCAN+rVV10": -1.7, "r²SCAN": -1.41, "PBEsol": -1.41, "LDA": -1.67}], "agreement": {"margin": 0.05, "all methods": {"on_each_member's_sign": {"agree": 3, "disagree": 0}, "on_each_pair's_order": {"agree": 3, "disagree": 0}}, "r²SCAN against r²SCAN+rVV10": {"on_each_member's_sign": {"agree": 3, "disagree": 0}, "on_each_pair's_order": {"agree": 3, "disagree": 0}, "mean_difference": 0.223, "mean_absolute_difference_as_percent_of_the_mean_size": 16.1, "mean_absolute_difference_in_changes_between_members_as_percent_of_their_mean_size": 17.6}, "PBEsol against r²SCAN+rVV10": {"on_each_member's_sign": {"agree": 3, "disagree": 0}, "on_each_pair's_order": {"agree": 3, "disagree": 0}, "mean_difference": 0.227, "mean_absolute_difference_as_percent_of_the_mean_size": 16.3, "mean_absolute_difference_in_changes_between_members_as_percent_of_their_mean_size": 19.1}, "LDA against r²SCAN+rVV10": {"on_each_member's_sign": {"agree": 3, "disagree": 0}, "on_each_pair's_order": {"agree": 3, "disagree": 0}, "mean_difference": 0.0567, "mean_absolute_difference_as_percent_of_the_mean_size": 4.1, "mean_absolute_difference_in_changes_between_members_as_percent_of_their_mean_size": 7.4}}}, {"quantity": "the tetragonal phase's static permittivity normal to the film, with its fourfold axis in the film's plane", "methods_and_checks": ["DFT, for one domain at 0 K, from structures that the learned potential PET-MAD proposed. Each functional has its own relaxations. Against measurements, the static permittivity of stress-free cells in r²SCAN+rVV10 had errors of −31 to +145% (8 values) in HfO2 and its alloys and −11 to +27% (6 values) in ZrO2 and its alloys."], "members": [{"member": "Hf0.5Zr0.5O2", "r²SCAN+rVV10": 168.5, "r²SCAN": 459.7, "PBEsol": 169.2, "LDA": 89.5}, {"member": "HfO2", "note": "In every method the tetragonal cell has distorted with the cell's own period, and only 0% of the Hf and Zr that could have eight bonds keep them. That can halve its permittivity.", "r²SCAN+rVV10": 25.7, "r²SCAN": 25.6, "PBEsol": 26.5, "LDA": 26.6}, {"member": "ZrO2", "r²SCAN+rVV10": 89.4, "r²SCAN": 117.1, "PBEsol": 94.5, "LDA": 62.8}], "agreement": {"margin": 0.9, "all methods": {"on_each_member's_sign": {"agree": 3, "disagree": 0}, "on_each_pair's_order": {"agree": 3, "disagree": 0}}, "r²SCAN against r²SCAN+rVV10": {"on_each_member's_sign": {"agree": 3, "disagree": 0}, "on_each_pair's_order": {"agree": 3, "disagree": 0}, "mean_difference": 106.0, "mean_absolute_difference_as_percent_of_the_mean_size": 112.5, "mean_absolute_difference_in_changes_between_members_as_percent_of_their_mean_size": 204.0}, "PBEsol against r²SCAN+rVV10": {"on_each_member's_sign": {"agree": 3, "disagree": 0}, "on_each_pair's_order": {"agree": 3, "disagree": 0}, "mean_difference": 2.2, "mean_absolute_difference_as_percent_of_the_mean_size": 2.3, "mean_absolute_difference_in_changes_between_members_as_percent_of_their_mean_size": 3.1}, "LDA against r²SCAN+rVV10": {"on_each_member's_sign": {"agree": 3, "disagree": 0}, "on_each_pair's_order": {"agree": 3, "disagree": 0}, "mean_difference": -34.9, "mean_absolute_difference_as_percent_of_the_mean_size": 37.6, "mean_absolute_difference_in_changes_between_members_as_percent_of_their_mean_size": 56.0}}}, {"quantity": "the monoclinic phase's static permittivity normal to the film, with its long axis (when stress-free) at about 45° to the film's normal, its twofold axis in the film's plane and the normal within its acute angle", "methods_and_checks": ["DFT, for one domain at 0 K, from structures that the learned potential PET-MAD proposed. Each functional has its own relaxations. Against measurements, the static permittivity of stress-free cells in r²SCAN+rVV10 had errors of −31 to +145% (8 values) in HfO2 and its alloys and −11 to +27% (6 values) in ZrO2 and its alloys."], "members": [{"member": "Hf0.5Zr0.5O2", "r²SCAN+rVV10": 18.8, "r²SCAN": 19.3, "PBEsol": 19.8, "LDA": 18.7}, {"member": "HfO2", "r²SCAN+rVV10": 17.4, "r²SCAN": 17.9, "PBEsol": 18.5, "LDA": 17.5}, {"member": "ZrO2", "r²SCAN+rVV10": 20.2, "r²SCAN": 20.7, "PBEsol": 21.2, "LDA": 20.0}], "agreement": {"margin": 0.2, "all methods": {"on_each_member's_sign": {"agree": 3, "disagree": 0}, "on_each_pair's_order": {"agree": 3, "disagree": 0}}, "r²SCAN against r²SCAN+rVV10": {"on_each_member's_sign": {"agree": 3, "disagree": 0}, "on_each_pair's_order": {"agree": 3, "disagree": 0}, "mean_difference": 0.5, "mean_absolute_difference_as_percent_of_the_mean_size": 2.7, "mean_absolute_difference_in_changes_between_members_as_percent_of_their_mean_size": 0.0}, "PBEsol against r²SCAN+rVV10": {"on_each_member's_sign": {"agree": 3, "disagree": 0}, "on_each_pair's_order": {"agree": 3, "disagree": 0}, "mean_difference": 1.03, "mean_absolute_difference_as_percent_of_the_mean_size": 5.5, "mean_absolute_difference_in_changes_between_members_as_percent_of_their_mean_size": 3.6}, "LDA against r²SCAN+rVV10": {"on_each_member's_sign": {"agree": 3, "disagree": 0}, "on_each_pair's_order": {"agree": 3, "disagree": 0}, "mean_difference": -0.0667, "mean_absolute_difference_as_percent_of_the_mean_size": 0.7, "mean_absolute_difference_in_changes_between_members_as_percent_of_their_mean_size": 10.7}}}]}